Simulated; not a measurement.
{"formula": "Zn7P10", "space_group": "Fdd2", "property": "point defect", "of": {"defect": "N on P's site", "site": ["P", "16b", 0.0439, 0.4402, 0.8615]}, "method": {"name": "r²SCAN supercell at one k-point, searched from several starting structures in PBEsol, corrected for its size, and set against HSE06's band edges", "program": "VASP 6.6.1, with our DFT code for the band edges and the permittivity, and pydefect 0.10.1 for the correction"}, "notes": ["The remaining notes are on the crystal's structure and ground state.", "The gap in r²SCAN is typically 20 to 30% too narrow, by our tests."], "caution": "Some of these results are doubtful; see the notes after them.", "structure": {"cell": {"a": 21.507, "b": 26.074, "c": 4.36}, "sites": [["Zn", "8a", 0, 0, 0], ["Zn", "16b", 0.0002, 0.2019, 0.4709], ["Zn", "16b", 0.1117, 0.2896, 0.6666], ["Zn", "16b", 0.1204, 0.4226, 0.2698], ["P", "16b", 0.036, 0.1376, 0.821], ["P", "16b", 0.0416, 0.0611, 0.6375], ["P", "16b", 0.0439, 0.4402, 0.8615], ["P", "16b", 0.0497, 0.3696, 0.5967], ["P", "16b", 0.0798, 0.2482, 0.2149]], "relaxed_in": "r²SCAN", "starting_structure": "a calculated one from the Materials Cloud three-dimensional crystals database, as copied in the data set Massive Atomic Diversity"}, "values": {"host_band_gap_eV": 2.12, "stable_charges": [0, -2], "transition_levels": [{"charges": "0/-2", "above_valence_band_eV": 2.02, "below_conduction_band_eV": 0.09}], "formation_energy_with_fermi_level_at_valence_band_top_eV": {"+2": 1.61, "0": 1.49, "-1": 3.8, "-2": 5.53}, "formation_energy_with_fermi_level_in_mid_gap_eV": 1.49, "growth_for_these_energies": {"favours_the_defect": "most", "chemical_potentials_from_elements_at_0_K_eV": {"N": -1.03, "P": -0.4}, "in_equilibrium_with": ["the phases into which the crystal would decompose, in its place", "N₂ gas at 1000 K and 1 bar", "solid ZnP₂ from the Materials Project", "solid Zn₃P₂ from the Materials Project"]}, "capture_of_a_carrier": {"charge_before": -2, "captures": "hole", "zero_phonon_line_eV": 1.73, "relaxation_energy_eV": 0.59, "mean_phonon_energy_meV": 26, "huang_rhys_factor": null, "classical_barrier_to_nonradiative_capture_eV": 0.55, "emission_peak_if_radiative_eV": 1.14, "emission_width_at_300_K_eV": 0.43}}, "ground_state": {"method": "r²SCAN", "program": "our DFT code", "energy_above_hull_meV_per_atom": 71, "magnetic_order": "none"}, "notes_on_the_results": {"notes": ["Charges from +2 to −2 were calculated, in a supercell of 102 atoms whose images lie 12.6 Å apart. There, at one mean-value k-point, away from Γ, VASP relaxed 20 defect structures with PBEsol, and then, with r²SCAN, the best at each charge that the defect held. A relaxation stops, often at its first step in the second functional, once it is predicted to gain under 4 meV more in the first or 8 meV in the second, and that gain is counted. One that runs out of steps may have up to 50 meV left. The size correction (after Kumagai and Oba) uses a static permittivity of 18 to 20 by axis. Of three sites it is on the one that is lowest at a charge of 0, by 0.04 and 0.45 eV in PBEsol. Its other charges were started only there, and on another site its levels may differ. Of the five sites that P has, only three were calculated.", "Aligned by the mean electrostatic potential, HSE06's valence-band top lies 0.28 eV below r²SCAN's, and its conduction-band bottom 0.14 eV above r²SCAN's, whose gap is 1.69 eV with the supercell's settings. Unless it is said below, a deep level stays put while those edges move, so its depth changes by that edge's shift.", "The level (0/−2) takes more than one electron at once (negative U), and there the charge −1 lies 0.29 eV higher. No positive state was found to be stable in the gap (though the crossing (+2/0) lies only 0.06 eV inside the valence band).", "At a charge of 0, it has 2 P at 1.76 Å and 2 Zn at 2.27 to 2.35 Å, where P had 2 P at 2.19 Å and 2 Zn at 2.41 to 2.47 Å, and lies 0.3 Å off the site. At a charge of −2, it has 1 P at 1.66 Å and 2 Zn at 2.01 to 2.04 Å, where P had 2 P at 2.19 Å and 2 Zn at 2.41 to 2.47 Å (of which 1 P is now 2.88 Å away), and lies 0.7 Å off the site.", "At a charge of +2 it or the atoms near it can rearrange, but the best such structure that was found misses being stable by 0.12 eV where it comes nearest: it has 3 P at 1.74 to 1.80 Å, where P had 2 P at 2.19 Å and 2 Zn at 2.41 to 2.47 Å (of which 2 Zn are now 3.00 to 3.61 Å away), and lies 1.1 Å off the site.", "These energies put the crystal 71 meV per atom above its competing phases of other formulas, so it is taken as level with them, which narrows the chemical potentials' range or fixes them.", "At a charge of −2 the defect can capture a hole from the valence-band top, which frees 1.73 eV. The atoms then move, by 8.4 amu^½ Å in mass-weighted distance, and give 0.59 eV to phonons, so the emission peaks at 1.14 eV. Of that relaxation, 0.07 eV is the correction for the cell's size, mostly for the ions' polarisation beyond it. The motion and its forces are only those within the cell. By the forces that set off that motion, the phonons' mean energy is 26 meV, and so the Huang–Rhys factor is 23. That makes the band 0.29 eV wide at half its height in the cold, and 0.43 eV at 300 K. The two states' parabolas cross 0.55 eV up, which is the classical barrier to capture without light. Any error in HSE06's gap passes into these energies. This capture is at the level (−1/−2), 1.73 eV above the valence-band top and 0.38 eV below the conduction-band bottom. That isn't among the levels above, since the state at a charge of −1 misses being stable by 0.29 eV where it comes nearest. In that state, with one unpaired electron, it has 2 P at 1.77 Å and 2 Zn at 2.24 to 2.30 Å, where P had 2 P at 2.19 Å and 2 Zn at 2.41 to 2.47 Å, and lies 0.3 Å off the site. Stiff modes rule the phonons' mean energy, and far softer ones the atoms' motion, so that Huang–Rhys factor can't be trusted. In our tests in GaN, this method's emission peaks were 0.15 to 0.9 eV too low.", "That near the conduction-band bottom, and at so high a charge, (0/−2) may not lie in the gap at all, given the error of the correction for the cell's size.", "With the Fermi level at the valence-band top, the formation energy is 2.50 eV at a charge of +1. By these runs that charge is never stable, and in a larger cell the defect may not keep it.", "N₂ is taken as no richer than at 1000 K and 1 bar, and all else is at 0 K. No growth is in equilibrium with so unstable a crystal. Its own atoms' chemical potentials are on average 0.07 eV higher than those that are used, and one element's may be many times that, which would shift the formation energies, but not the levels.", "The level (0/−2) lies inside r²SCAN's own conduction band, and would leave the gap if it moved with that edge to HSE06's. An electron that might trap itself beside it wasn't sought. Only the nearest neighbours are listed, so longer bonds may be left out."], "on_the_method": {"known_error": "This sort of defect wasn't checked systematically, but donors' levels deeper than 0.1 eV were 0.4 eV from measured ones on average, and anion vacancies' 0.6 eV; formation energies were 0.5 eV off for Schottky and Frenkel pairs, nearly all in halides, and a like calculation of neutral oxygen vacancies was 0.8 eV off."}}, "run_times": {"this_property": ["Our DFT code, r²SCAN single point (34 atoms, 24 k-points): 27 s on 4 vCPUs (AMD EPYC).", "Our DFT code, HSE06 single point with band energies (34 atoms, 24 k-points, bands at 4 k-points): 5.6 min on 32 vCPUs (AMD EPYC).", "Our DFT code, r²SCAN single point with band energies (34 atoms, 40 k-points, bands at 4 k-points): 17 s on 16 vCPUs (AMD EPYC).", "Our DFT code, r²SCAN DFPT Γ-point phonons, permittivity and Born charges with their ground state (34 atoms, 36 k-points, 243-point k-mesh for the density and further k-points of its own for the field's response): 6.6 min on 16 vCPUs (AMD EPYC).", "pydefect, finite-size charge corrections, 20 runs: 2 to 3 s each on 4 vCPUs (AMD EPYC), summing to 47 s.", "Its runs, timed or not, include those on the perfect crystal, and any on an element, but not those behind its hull of competing phases."]}}